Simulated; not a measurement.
{"formula": "IrPd7Pt4", "space_group": "P-3m1", "property": "electric field gradients and quadrupole couplings", "method": {"name": "r²SCAN", "program": "our DFT code", "known_error": "These runs use our DFT code's usual PAW data, as the ground state did."}, "notes": ["The gradients are for atoms at rest. Vzz is the tensor's principal value of largest size. A coupling is the size of eQVzz/h, for the isotope's tabulated quadrupole moment Q (Stone, IAEA, INDC(NDS)-0833, 2021). A site's number counts its element's sites in the structure's order.", "Spin–orbit coupling is left out, which can move the gradients at and beside Ir and Pt. In our tests it moved some heavy elements' by next to nothing, and Bi's in Bi₂Se₃ by over half.", "At Pd1, Pd2, Pd3 and Pd4, a coarser mesh of k-points may change the gradient by up to a quarter, or by 0.04 × 10²¹ V/m² where it is small.", "The gradients are those of the magnetic state, whose order, uneven filling of the orbitals or slight distortion can give a site a gradient or an asymmetry that the structure's symmetry forbids. Where it makes a site's atoms differ, the largest is given. An NQR line leaves out the hyperfine field of that order, which would split it."], "caution": "Some of these results are doubtful; see the notes after them.", "values": {"sites": {"Ir": {"Vzz_1e21_V_per_m2": 5.5, "asymmetry": 0.0, "Vzz_axis": "along c", "isotope": "191Ir", "quadrupole_coupling_size_MHz": 109, "highest_NQR_line_MHz": 54.3}, "Pd1": {"Vzz_1e21_V_per_m2": -0.32, "asymmetry": 0.0, "isotope": "105Pd", "quadrupole_coupling_size_MHz": 5.12, "highest_NQR_line_MHz": 1.54}, "Pd2": {"Vzz_1e21_V_per_m2": -0.33, "asymmetry": 0.0, "isotope": "105Pd", "quadrupole_coupling_size_MHz": 5.26, "highest_NQR_line_MHz": 1.58}, "Pd3": {"Vzz_1e21_V_per_m2": 2.07, "asymmetry": 0.0, "isotope": "105Pd", "quadrupole_coupling_size_MHz": 33.0, "highest_NQR_line_MHz": 9.91}, "Pd4": {"Vzz_1e21_V_per_m2": -0.34, "asymmetry": 0.0, "isotope": "105Pd", "quadrupole_coupling_size_MHz": 5.5, "highest_NQR_line_MHz": 1.65}, "Pt1": {"Vzz_1e21_V_per_m2": null}, "Pt2": {"Vzz_1e21_V_per_m2": null}}}, "structure": {"cell": {"a": 2.757, "c": 27.252}, "sites": [["Ir", "1a", 0, 0, 0], ["Pd", "1b", 0, 0, 0.5], ["Pd", "2c", 0, 0, 0.249], ["Pd", "2d", "1/3", "2/3", 0.0804], ["Pd", "2d", "1/3", "2/3", 0.3319], ["Pt", "2d", "1/3", "2/3", 0.5839], ["Pt", "2d", "1/3", "2/3", 0.8355]], "relaxed_in": "r²SCAN", "starting_structure": "a calculated one from the Alexandria database"}, "ground_state": {"method": "r²SCAN", "program": "our DFT code", "energy_above_hull_meV_per_atom": 24, "magnetic_order": "ferromagnetic", "kind_of_order_is_decided_in_this_method": false}, "notes_on_the_results": {"notes": ["In 10²¹ V/m², Vzz comes out as −1.11 (asymmetry 0.00) at Pt1 and −1.76 (asymmetry 0.00) at Pt2. That isn't given as a value, since it changes much with the k-points.", "At Ir, a coarser mesh of k-points changes the gradient by 12%.", "By Löwdin's projections in our DFT code, Ir's d orbitals hold 7.85 electrons, and dxy + dx²−y² − (dxz + dyz)/2 − dz² is −0.02, with z along the axis of Vzz. These counts move charge from anions to cations, so they compare only between sites with like neighbours, and to about 0.03 electron. A positive imbalance makes Vzz more positive, but uneven p orbitals, which aren't counted, often outweigh it.", "The gradient at Pd1, Pd2, Pd3 and Pd4 is what is left of large parts that cancel. In our repeats of gradients over 0.3 × 10²¹ V/m² that passed our other checks, our DFT code's and VASP's sizes differed by over a quarter at 3 of 36 sites of Pd.", "The gradient at Ir is less sure than the known error says.", "The remaining notes are on the crystal's structure and ground state.", "The magnetic order is undecided, since the lowest states are too close to rank with confidence. DFT often gives a metal weak moments that the real one lacks, so this one's may not be real.", "Spin–orbit coupling takes the ground state's largest spin moment from 0.37 to 0.20 μB."]}, "run_times": {"this_property": ["Our DFT code, r²SCAN single point with electric field gradients (12 atoms, 1,152 k-points, spin-polarised): 61 s on 16 vCPUs (Intel Xeon).", "Our DFT code, r²SCAN single point with electric field gradients on a coarser k-mesh as a check (12 atoms, 648 k-points, spin-polarised): 5.3 min on 4 vCPUs (Intel Xeon).", "Our DFT code, r²SCAN single point (12 atoms, 648 k-points, spin-polarised): 37 s on 16 vCPUs (AMD EPYC).", "Together these used 47 vCPU-minutes."]}}